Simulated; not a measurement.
{"formula": "Ag5Cu3HP4O16", "space_group": "C2/c", "property": "magnetic ordering temperature, exchange couplings and magnons", "method": {"name": "r²SCAN+U (U = 3 eV on Cu) fit to collinear orders' energies, with a classical Monte Carlo", "program": "The DFT code and UppASD 6.0.2", "known_error": "Our tests had too few crystals with such spins to give its error."}, "notes": ["These values belong to the calculated collinear order, which may well not be the real one, and another order would have others.", "The couplings are from the energies of collinear orders, with the relaxed crystal held. 17 runs were made, in cells of up to 116 atoms. The k-meshes have 8 to 25 points.", "Without a U, this fit gave KCuF₃ five times its measured temperature, so with spins on Cu its temperatures may be far too high.", "The model leaves out anisotropy, which can hold a collinear order against a small gain.", "The Curie–Weiss temperature is much rougher than an ordering temperature, and can have the wrong sign where couplings compete.", "A coupling's neighbours are the number of such pairs that an atom of its first site has, on average.", "With the same couplings, quantum spins S would have mean-field and Curie–Weiss temperatures (S + 1)/S times as large as these classical ones.", "With a U the couplings and magnons may still be too strong. Classical spins order too low, which can hide that in the temperature.", "An element's sites are numbered as they come in the structure.", "The remaining notes are on the crystal's structure and ground state.", "In our tests on ten oxides and oxychlorides of divalent Cu, the gap in r²SCAN with a U missed measured ones by 0.4 eV on average, and was from 1.0 too narrow to 0.4 too wide.", "r²SCAN+U can choose the wrong magnetic order, or give one to a crystal that really has none.", "Where Cu is beyond divalent, the gap and the moments can be false: r²SCAN with a U gave both to LaCuO₃, whose films are paramagnetic metals (Wang et al., arXiv:2504.07369, 2025)."], "caution": "Some of these results are doubtful; see the notes after them.", "structure": {"cell": {"a": 17.718, "b": 5.165, "c": 16.54, "beta": 114.41}, "sites": [["Ag", "4e", 0, 0.2462, 0.25], ["Ag", "8f", 0.1377, 0.2191, 0.1276], ["Ag", "8f", 0.177, 0.2473, 0.755], ["Cu", "4c", 0.25, 0.25, 0], ["Cu", "8f", 0.0998, 0.2114, 0.4746], ["H", "4e", 0, 0.7582, 0.25], ["P", "8f", 0.0048, 0.3101, 0.602], ["P", "8f", 0.2175, 0.2381, 0.3787], ["O", "8f", 0.0046, 0.3893, 0.1], ["O", "8f", 0.0347, 0.2223, 0.7018], ["O", "8f", 0.0754, 0.2094, 0.5783], ["O", "8f", 0.0804, 0.2048, 0.9549], ["O", "8f", 0.1305, 0.2686, 0.3765], ["O", "8f", 0.2131, 0.3014, 0.2865], ["O", "8f", 0.2206, 0.0735, 0.5513], ["O", "8f", 0.2493, 0.4564, 0.0969]], "relaxed_in": "r²SCAN+U (U = 3 eV on Cu)", "starting_structure": "a measured one from the Crystallography Open Database"}, "values": {"curie_temperature_K": null, "mean_field_temperature_K": null, "curie_weiss_temperature_K": -15, "model_keeps_the_order": false, "magnon_bandwidth_meV": null, "mean_spins_with_what_they_induce_μB": {"Cu1": 1.0, "Cu2": 1.0}, "chief_couplings": [{"pair": "Cu1–Cu2", "distance_Å": 3.47, "neighbours": 2, "spins": "opposed", "J_meV": -2.82}, {"pair": "Cu1–Cu2", "distance_Å": 3.75, "neighbours": 2, "spins": "opposed", "J_meV": 0.07}, {"pair": "Cu2–Cu2", "distance_Å": 4.96, "neighbours": 1, "spins": "parallel", "J_meV": -0.75}, {"pair": "Cu2–Cu2", "distance_Å": 5.05, "neighbours": 1, "spins": "parallel", "J_meV": 0.53}, {"pair": "Cu2–Cu2", "distance_Å": 6.78, "neighbours": 1, "spins": "parallel", "J_meV": -0.11}]}, "ground_state": {"method": "r²SCAN+U", "program": "dft", "energy_above_hull_meV_per_atom": 7, "magnetic_order": "ferrimagnetic", "kind_of_order_is_decided_in_this_method": false}, "notes_on_the_results": {"notes": ["They are fitted to E = −Σ J e·e over pairs of unit vectors, so a positive J favours parallel spins. There are 8 couplings, out to 6.8 Å, which take in those of longer bonds. Of the couplings, 3 are too small to tell from none, and taken as none. The fit has no separate term for one bond within that reach, at 6.39 Å, so its coupling is either missing or taken in by others. The fit misses the energies by 0.03 meV per spin, where those energies span 4.4 meV per spin. One of the orders lies 0.57 meV per spin below the calculated order.", "All of one atom's couplings add up to: Cu1 +5.49, Cu2 +2.42 meV. In such a sum each counts as positive where it favours this order. In the model, parallel spins lie 3.7 meV per spin above this order, with the structure held.", "Cooled in UppASD, the model ends in another collinear order, 0.57 meV per spin below this order. That gain is 24.8% of the cooled state's energy. In that state the Cu2–Cu2 pairs at 4.96 Å that are parallel in this order have a mean cosine of −1.00, and the Cu2–Cu2 pairs at 6.78 Å that are parallel in this order have a mean cosine of −1.00.", "In a classical Monte Carlo (UppASD) the cooled state orders at 4.8 K, against 18 K in mean field. Since that state isn't the collinear order that was calculated, neither of its temperatures is given as a value. In one direction its order has next to no stiffness, since its layers or chains are hardly coupled or since couplings cancel, and a lone layer or chain of such spins never quite orders. So the Monte Carlo's figure is only an estimate: the temperature at which the order spreads across the finite sample that was simulated, or across one of its layers. Whether and where the real crystal orders would depend on its anisotropy and on quantum fluctuations, which are left out. In a ferrimagnet the Curie–Weiss temperature describes only the susceptibility far above the transition, and says little about the transition itself.", "The remaining notes are on the crystal's structure and ground state.", "The magnetic order is undecided, since the lowest states are too close to rank with confidence.", "The gap depends on the order: in r²SCAN+U and on the same k-points, another state, with opposed spins and no net moment, has a gap that is 0.05 eV wider."]}, "run_times": {"this_property": ["r²SCAN+U single point, 17 runs (spin-polarised): from 18 s (58 atoms, 25 k-points) to 2.5 min (116 atoms, 8 k-points) on 16 vCPUs, summing to 21 min.", "UppASD, classical Heisenberg Monte Carlo temperature scan with the model's ground state (6 spins and 14 couplings per cell, supercells of some thousands of spins): 44 s on 16 vCPUs (Intel Xeon).", "Together these used 5.7 vCPU-hours."]}}